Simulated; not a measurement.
{"material": "amorphous HfSiO₄", "defect": "Ca in place of Hf", "method": "These results are calculated by density functional theory, in the hybrid HSE06 unless a key names another functional. The film is modelled by 6 periodic cells, with no surface, which were chosen from 8 for a low energy, a wide gap and few dangling bonds. First the learned potential PET-MAD-S 1.6 quenched them from the melt at about 70 K/ps, with springs to keep hot anions from pairing. r²SCAN then aged each by keeping whichever of over 100 local disturbances lowered it, and r²SCAN+rVV10 relaxed it to zero stress. Plain r²SCAN then relaxed its atoms once more. Each site is a random Hf atom of a cell. The film only relaxes about the defect, and isn't melted or annealed with it, so an impurity that was there during growth may be bonded otherwise. Our plane-wave PAW DFT code relaxed each charge at fixed volume and spin, first in r²SCAN (500 eV) from distorted starts and from the neighbouring charges' structures, and then in HSE06 (450 eV) from the best of those, at Γ. Spin–orbit coupling and zero-point motion are left out. Charged cells have Kumagai and Oba's correction, and vertical levels that of Gake et al., both in our own code, with the film's dielectric constants from perturbation theory in r²SCAN, at Γ in one to three of its cells.", "known_error": "In our tests, mostly on vacancies, H and main-group guests in oxides and nitrides, a site's thermodynamic level in HSE06 moved by 0.05 eV in VASP at the same structures (root mean square), by 0.2 in a cell four times as large, and by 0.2 with 60% more starts, which moved a mean of six sites by 0.1. Most hardly moved, and a few by 1 eV or more. Those starts moved HSE06's vertical levels by 0.4 eV, and formation energies in both HSE06 and r²SCAN by 0.2, apart from two sites in Si₃N₄. Where we compared them, HSE06's gaps of such cells lay from about 1.5 eV under measured ones (SiO₂ and AlN) to about 1 over (Nb₂O₅), so whether a level near an edge is in a real film's gap isn't settled.", "check_against_measurements": "In HSE06, eleven vertical levels in amorphous oxides were 0.9 eV from measured absorption, photoemission and detrapping energies (root mean square), which misses our bar of 0.6, though an absorption also has the attraction that these leave out. The error in a change was 1.2 eV, against 2.1 for predicting none. HSE06's thermodynamic levels in two silicate glasses failed against redox potentials in melts: under 80% of pairs were in order, and changes were worse than predicting none. A melt compensates each charge and these cells don't, and the errors follow the defect's charge, by about 1 eV for each unit.", "definitions": "A level is the Fermi level at which two relaxed charges are equal in energy, whatever barrier lies between them. A vertical level keeps the atoms of its first charge, and has no attraction between electron and hole. Each method's edges are its own highest filled and lowest empty levels of the same cell with nothing added. They can be tail states, and they and the film's own traps can lie on the miscoordinated atoms that a fast quench leaves. U is the level at which a charge gains an electron less that at which it loses one. It is given only at sites where every carrier is on or beside the defect, and the spin on the Ca changes in both steps with no bond between anions made or broken, so its mean needn't be the difference of the mean levels. A carrier counts as spread if under about half of it lies in a sphere of 15 atoms' volume. So small a cell can't hold a shallow, hydrogen-like state. A state with no unpaired electron is spin-restricted. Each method has its own state of each charge, which is the lowest that it found, except that one with a spread carrier has to be 0.7 eV lower to count, and one with a carrier trapped elsewhere 0.5 eV. Charges that weren't tried can be lower, as the film itself can trap further carriers. A bond is any contact within 0.45 Å of the covalent radii's sum that no third atom bridges at over 80°. Formation energies have the Fermi level at the method's own valence edge, and exchange atoms with fcc Ca and hcp Hf. They leave out what the glass itself gained, where undoing the defect shows a gain. If the Ca held all the change, its formal valence would be the charge plus 4. An atom's spin or share is that in its Voronoi cell.", "charges_tried": ["0", "−1", "−2"], "site": "5 of 6", "place_angstrom": [7.52, 6.52, 8.94], "bonds_of_the_Hf_that_was_there_in_r2scan": "O at 1.96, O at 2.02, O at 2.03, O at 2.06, O at 2.22, O at 2.22 Å", "the_host_cells_atoms_by_number_of_bonds_in_r2scan": {"Hf": {"5": 5, "6": 9, "7": 4}, "O": {"2": 40, "3": 29, "4": 3}, "Si": {"4": 18}}, "structure_before_relaxing_made_from_the_r2scan_host": {"lattice_angstrom": [[11.917, 0.089, -0.048], [0.1, 10.959, -0.023], [-0.044, -0.022, 11.707]], "positions_angstrom": {"Hf1": [8.77, 1.28, 11.3], "Hf2": [3.52, 7.93, 1.06], "Hf3": [5.63, 10.28, 0.23], "Hf4": [7.26, 10.35, 9.0], "Hf5": [11.68, 1.98, 4.82], "Hf6": [3.83, 9.63, 4.35], "Hf7": [6.43, 8.06, 6.2], "Hf8": [4.87, 8.41, 9.19], "Hf9": [10.15, 3.34, 2.2], "Hf10": [7.11, 8.44, 2.9], "Hf11": [7.24, 3.29, 9.19], "Hf12": [11.33, 5.19, 5.19], "Hf13": [0.29, 3.2, 10.49], "Hf14": [1.76, 10.79, 9.39], "Hf15": [8.92, 8.49, 11.28], "Hf16": [0.06, 0.48, 0.44], "Hf17": [10.35, 4.05, 7.98], "O18": [3.36, 3.97, 8.41], "O19": [3.06, 6.53, 9.05], "O20": [10.43, 0.71, 10.25], "O21": [10.52, 1.32, 3.08], "O22": [12.01, 10.23, 8.63], "O23": [5.75, 6.94, 8.07], "O24": [9.33, 9.65, 9.22], "O25": [10.73, 4.71, 10.14], "O26": [1.11, 6.04, 4.98], "O27": [8.04, 8.33, 4.79], "O28": [8.25, 10.84, 2.82], "O29": [1.53, 7.56, 7.08], "O30": [10.36, 8.79, 5.96], "O31": [9.82, 6.41, 4.9], "O32": [5.85, 2.89, 10.71], "O33": [8.52, 4.91, 8.46], "O34": [10.9, 3.3, 6.06], "O35": [6.68, 6.6, 2.67], "O36": [0.69, 7.6, 9.62], "O37": [2.1, 0.93, 7.92], "O38": [6.04, 6.36, 5.38], "O39": [10.88, 8.17, 11.49], "O40": [10.05, 0.55, 7.5], "O41": [5.52, 9.01, 1.8], "O42": [1.62, 1.9, 5.44], "O43": [7.21, 8.32, 9.88], "O44": [6.12, 0.85, 1.35], "O45": [4.07, 4.96, 10.86], "O46": [11.17, 2.48, 0.46], "O47": [8.79, 6.39, 10.75], "O48": [5.72, 9.12, 4.58], "O49": [7.51, 0.25, 7.24], "O50": [1.34, 0.48, 1.91], "O51": [11.59, 3.72, 3.56], "O52": [8.39, 8.41, 1.4], "O53": [8.7, 1.75, 5.4], "O54": [8.72, 2.66, 7.79], "O55": [5.89, 9.38, 7.68], "O56": [8.45, 2.06, 1.49], "O57": [3.17, 10.62, 5.87], "O58": [5.26, 4.59, 3.55], "O59": [1.71, 7.49, 0.34], "O60": [3.64, 10.64, 0.53], "O61": [10.53, 9.63, 3.43], "O62": [11.61, 11.06, 5.31], "O63": [3.98, 2.03, 6.62], "O64": [7.8, 10.4, 11.31], "O65": [11.17, 5.58, 7.12], "O66": [5.84, 3.29, 7.88], "O67": [8.3, 7.44, 7.07], "O68": [1.64, 4.57, 10.28], "O69": [4.63, 8.21, 11.17], "O70": [11.74, 2.81, 8.69], "O71": [3.7, 0.37, 3.22], "O72": [0.91, 9.76, 11.18], "O73": [3.19, 7.84, 5.03], "O74": [5.96, 4.7, 0.99], "O75": [5.39, 10.35, 9.91], "O76": [4.39, 4.5, 6.05], "O77": [10.21, 10.81, 1.0], "O78": [7.63, 1.3, 9.68], "O79": [8.87, 3.71, 3.67], "O80": [2.84, 9.01, 8.9], "O81": [6.82, 2.05, 3.62], "O82": [2.78, 9.19, 2.49], "O83": [6.51, 5.19, 10.09], "O84": [8.66, 3.46, 10.85], "O85": [9.91, 4.9, 1.0], "O86": [6.94, 3.88, 5.46], "O87": [0.75, 8.63, 4.77], "O88": [1.23, 1.33, 10.74], "O89": [4.13, 6.35, 1.94], "Si90": [8.7, 1.27, 6.96], "Si91": [7.29, 1.24, 2.34], "Si92": [7.84, 2.89, 4.58], "Si93": [0.51, 8.15, 11.15], "Si94": [2.66, 1.13, 6.41], "Si95": [5.55, 4.38, 11.16], "Si96": [5.65, 4.84, 5.11], "Si97": [10.5, 10.73, 8.84], "Si98": [9.23, 7.66, 5.71], "Si99": [9.9, 10.86, 2.62], "Si100": [9.46, 4.92, 11.15], "Si101": [11.31, 9.56, 4.89], "Si102": [1.93, 7.63, 8.61], "Si103": [4.38, 3.44, 7.26], "Si104": [5.5, 5.56, 2.29], "Si105": [2.92, 10.8, 1.99], "Si106": [3.04, 4.97, 9.63], "Si107": [1.69, 7.47, 5.45], "Ca108": [7.52, 6.52, 8.94]}}, "gap_in_hse06_ev": 5.92, "gap_in_r2scan_ev": 4.71, "levels": [{"charges": "0/−1", "above_valence_edge_in_hse06_ev": 1.95, "below_conduction_edge_in_hse06_ev": 3.97, "above_valence_edge_in_r2scan_ev": 0.95, "notes_on_hse06": ["Here the spin changes on the atoms beside the Ca, and hardly on the Ca itself."]}, {"charges": "−1/−2", "above_valence_edge_in_hse06_ev": 1.78, "below_conduction_edge_in_hse06_ev": 4.14, "above_valence_edge_in_r2scan_ev": 1.03, "notes_on_hse06": ["Here the spin changes on the atoms beside the Ca, and hardly on the Ca itself."]}, {"charges": "0/−2", "above_valence_edge_in_hse06_ev": 1.87, "below_conduction_edge_in_hse06_ev": 4.05, "above_valence_edge_in_r2scan_ev": 0.99}], "vertical_levels": [{"from_charge": "−1", "to_charge": "−2", "above_valence_edge_in_hse06_ev": 3.84, "below_conduction_edge_in_hse06_ev": 2.08}], "states_in_hse06": [{"charge": "0", "unpaired_electrons": 0, "carriers": "on or beside the defect", "lowest_of_the_charges_tried_at_fermi_levels": "below 1.87 eV", "formation_energy_in_r2scan_ev": 5.81, "bonds_of_the_added_Ca": "O at 2.07, O at 2.28, O at 2.29, O at 2.30, O at 2.39, O at 2.50 Å", "new_bonds_between_anions": ["O23–O55 at 1.48 Å"], "other_minima": [{"uncorrected_energy_over_this_in_hse06_ev": 0.66, "unpaired_electrons": 2, "carriers": "some trapped elsewhere in the film"}], "unpaired_electrons_tried_in_either_method": [0, 2], "starts": {"HSE06": 3, "r²SCAN": 16}, "largest_force_ev_per_angstrom": 0.028, "relaxed_positions_of_atoms_that_moved_over_0.15_angstrom": {"Hf2": [3.01, 7.55, 1.17], "Hf3": [5.58, 10.91, 0.3], "Hf4": [7.22, 10.4, 9.22], "Hf7": [6.53, 8.14, 5.93], "Hf8": [4.86, 8.41, 9.69], "Hf10": [7.1, 8.64, 2.72], "Hf15": [8.78, 8.39, 11.28], "O20": [10.35, 0.56, 10.27], "O22": [11.9, 10.08, 8.67], "O23": [5.59, 7.65, 7.85], "O24": [9.16, 9.53, 9.26], "O27": [8.1, 8.41, 4.54], "O29": [1.68, 7.56, 7.04], "O31": [9.88, 6.45, 4.69], "O33": [8.59, 4.8, 8.58], "O35": [6.31, 6.9, 2.53], "O39": [10.76, 8.32, 11.22], "O40": [9.91, 0.35, 7.53], "O41": [5.75, 9.53, 1.6], "O43": [6.92, 8.38, 10.11], "O44": [6.19, 1.36, 1.44], "O45": [3.95, 4.85, 10.91], "O47": [8.79, 6.37, 10.9], "O48": [5.72, 9.25, 4.44], "O49": [7.36, 0.19, 7.38], "O50": [1.22, 0.38, 1.89], "O51": [11.75, 3.71, 3.57], "O52": [8.55, 8.41, 1.46], "O55": [5.9, 9.09, 7.71], "O56": [8.59, 2.17, 1.58], "O58": [5.48, 4.62, 3.53], "O59": [1.23, 7.21, 0.44], "O60": [3.6, 11.09, 0.51], "O64": [7.74, 10.53, 11.38], "O66": [5.94, 3.14, 7.82], "O67": [8.3, 7.5, 6.77], "O68": [1.61, 4.49, 10.07], "O69": [4.13, 7.97, 11.41], "O71": [3.54, 0.38, 3.23], "O72": [1.01, 9.62, 11.19], "O73": [3.19, 7.8, 4.85], "O74": [5.92, 4.86, 0.93], "O75": [5.26, 10.37, 10.0], "O76": [4.54, 4.39, 5.99], "O79": [9.11, 3.71, 3.82], "O81": [6.94, 2.2, 3.74], "O82": [2.85, 9.2, 2.3], "O83": [6.33, 5.21, 9.95], "O86": [7.14, 4.05, 5.52], "O89": [3.85, 6.09, 2.07], "Si90": [8.6, 1.18, 7.06], "Si91": [7.4, 1.44, 2.44], "Si92": [8.0, 2.96, 4.71], "Si93": [0.4, 8.07, 11.05], "Si97": [10.39, 10.57, 8.88], "Si98": [9.27, 7.7, 5.48], "Si103": [4.5, 3.34, 7.22], "Ca108": [7.67, 6.64, 8.8]}}, {"charge": "−1", "unpaired_electrons": 1, "carriers": "on or beside the defect", "formation_energy_in_r2scan_ev": 6.76, "correction_included_in_hse06_ev": 0.32, "bonds_of_the_added_Ca": "O at 2.08, O at 2.25, O at 2.27, O at 2.31, O at 2.36, O at 2.38 Å", "atoms_with_most_spin": [{"atom": "O23", "spin": 0.58, "from_the_added_atom_angstrom": 2.4, "bonds": "Hf at 2.06, Hf at 2.16, Ca at 2.36 Å"}, {"atom": "O55", "spin": 0.41, "from_the_added_atom_angstrom": 3.3, "bonds": "Hf at 2.09, Hf at 2.13, Hf at 2.20 Å"}], "other_minima": [{"uncorrected_energy_over_this_in_hse06_ev": 0.21, "unpaired_electrons": 1}, {"uncorrected_energy_over_this_in_hse06_ev": 0.58, "unpaired_electrons": 1}], "unpaired_electrons_tried_in_either_method": [1], "starts": {"HSE06": 3, "r²SCAN": 10}, "largest_force_ev_per_angstrom": 0.023, "relaxed_positions_of_atoms_that_moved_over_0.15_angstrom": {"O23": [5.57, 7.22, 7.84], "O27": [8.08, 8.34, 4.58], "O31": [9.9, 6.44, 4.72], "O33": [8.63, 4.81, 8.63], "O43": [6.97, 8.42, 10.05], "O45": [4.01, 4.82, 10.9], "O59": [1.59, 7.45, 0.42], "O60": [3.64, 10.86, 0.54], "O67": [8.3, 7.44, 6.81], "O69": [4.4, 8.28, 11.23], "Si98": [9.25, 7.67, 5.51], "Ca108": [7.62, 6.61, 8.85]}}, {"charge": "−2", "unpaired_electrons": 0, "lowest_of_the_charges_tried_at_fermi_levels": "above 1.87 eV", "formation_energy_in_r2scan_ev": 7.79, "correction_included_in_hse06_ev": 0.94, "bonds_of_the_added_Ca": "O at 2.08, O at 2.24, O at 2.25, O at 2.29, O at 2.32, O at 2.40 Å", "unpaired_electrons_tried_in_either_method": [0], "starts": {"HSE06": 2, "r²SCAN": 8}, "largest_force_ev_per_angstrom": 0.016, "relaxed_positions_of_atoms_that_moved_over_0.15_angstrom": {"Hf10": [6.98, 8.32, 2.86], "O23": [5.54, 7.08, 7.89], "O27": [8.03, 8.36, 4.62], "O32": [5.92, 2.72, 10.76], "O33": [8.66, 4.81, 8.71], "O35": [6.61, 6.47, 2.54], "O41": [5.38, 8.94, 1.78], "O43": [7.02, 8.45, 9.98], "O44": [6.13, 0.7, 1.48], "O45": [4.04, 4.74, 10.89], "O47": [8.82, 6.42, 10.91], "O52": [8.24, 8.47, 1.36], "O67": [8.26, 7.5, 6.89], "O69": [4.48, 8.29, 11.16], "O74": [5.84, 4.47, 1.06], "O78": [7.78, 1.33, 9.63], "O83": [6.49, 5.06, 10.18], "Si95": [5.55, 4.21, 11.19], "Si98": [9.18, 7.72, 5.56], "Si104": [5.41, 5.44, 2.26]}}]}